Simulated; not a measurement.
{"guest": "B", "face": "CoSi₂(111)", "about": "B in place of Si, from the face inwards. That bears on whether it gathers at the face of a growing film of CoSi2, or is buried in it. The face was cut from the crystal with a = 5.35 Å, with Si outermost. ", "method": "Plane-wave PAW DFT in VASP 6.6.1, with its usual datasets at 450 eV. rev-vdW-DF2 made the structures, from the proposals of the learned potential PET-MAD. RPBE, BEEF-vdW and r²SCAN+rVV10 are single points on those, with all lengths scaled to each one's own lattice. The face is an ideal one, in a small cell with no other defect, and energies are electronic unless they say otherwise. The slab is Co16Si32, 10.7 Å thick with its lowest 12 atoms held, in a cell of 0.50 nm² by 24.3 Å. Its k-mesh is 3×3 for structures and 5×5 for energies, which are extrapolated from a Gaussian smearing of 0.2 eV, and have a dipole correction. The slab's runs have no spin, and each state was tested for a magnet from one start in rev-vdW-DF2. Against rev-vdW-DF2's, lengths are +0.7% in RPBE, +0.2% in BEEF-vdW, -0.7% in r²SCAN+rVV10. The guest is counted from BH3 less 3/2 H2, in the gas, and the atom that it replaces from solid Si, which needn't be in equilibrium with this compound.", "search": "One Si atom was replaced in each of 4 of its planes. At each site, PET-MAD relaxed 32 starts up to 1.5 Å off the site, and DFT the lowest one or two that stayed within 2.4 Å of it and left the other atoms on theirs. Any structure in which whole planes of the film had slid was set aside, even if lower, since these values are for the unfaulted film. The guest may be lower between the atoms, on top of the face, or where a neighbour has filled the site, none of which is sought here, and nor is any barrier.", "known_errors": ["Our check against measurements, mostly quoted ones, had only lone atoms in pure metals, with no halogen and only two on a lattice site. It added the interstitials' zero-point energies. For the deepest H's energy against the enthalpy of solution in the bulk, in 14 cases (H), rev-vdW-DF2 was off by a mean 0.11 eV (24% of their mean size), and by 21% in the changes between them, which met our mark. The first figure is 42% in RPBE, 52% in BEEF-vdW and 23% in r²SCAN+rVV10. For the face's state against the deepest, beside the enthalpy of segregation, in 15 cases (C, S, Si and H), rev-vdW-DF2 was off by a mean 0.29 eV (23% of their mean size), and by 56% in the changes between them, which missed our mark. The first figure is 25% in RPBE, 25% in BEEF-vdW and 30% in r²SCAN+rVV10. Those on a lattice site were off by 0.70 eV (50%) and 0.75 eV (79%), against measurements that we had marked beforehand as weak.", "In random samples, the differences between a case's states and tops moved by a mean 0.01 eV (1% of their mean size) and at most 0.10 eV, in 174 cases, with two more k-points each way in rev-vdW-DF2. Lone atoms' formation energies then moved by a mean 0.01 eV (1% of their mean size) and at most 0.14 eV, in 171 cases. The Bader charges' grid wasn't tested.", "Our DFT code, a second code with its own datasets, differed on the energies between states and tops by a mean 0.02 eV (1% of their mean size) and at most 0.14 eV, in 122 cases, and in r²SCAN+rVV10 by a mean 0.02 eV (1% of their mean size) and at most 0.15 eV, in 122 cases. It didn't repeat the formation energies.", "On lattice sites, a larger slab moved those differences in rev-vdW-DF2 by a mean 0.11 eV (13% of their mean size) and at most 0.53 eV, in 18 cases, and the formation energies by a mean 0.09 eV (5% of their mean size) and at most 0.59 eV, in 20 cases.", "Between the atoms, a larger slab moved those differences in rev-vdW-DF2 by a mean 0.08 eV (4% of their mean size) and at most 0.37 eV, in 9 cases, and the formation energies by a mean 0.05 eV (4% of their mean size) and at most 0.20 eV, in 9 cases.", "With three times the starts, on the same potential, 1 of 119 states and 1 of 15 tops were new or over 0.05 eV lower."], "sites": [{"site_under_the_outermost_atoms_Å": 0.0, "the_guest_lies": "in the site", "formation_energy_eV": {"rev-vdW-DF2": 0.25, "RPBE": 0.37, "BEEF-vdW": 0.32, "r²SCAN+rVV10": 0.3, "range": "0.12 eV, 39% of their mean size", "signs": "agree"}, "energy_over_that_at_6.1_Å_eV": {"rev-vdW-DF2": -0.16, "RPBE": -0.26, "BEEF-vdW": -0.24, "r²SCAN+rVV10": -0.31, "range": "0.15 eV, 62% of their mean size", "signs": "agree"}, "in_rev-vdW-DF2": {"move_off_the_site_Å": 0.66, "height_over_the_clean_face's_outermost_atoms_Å": -0.66, "nearest_neighbours_Å": {"Co": [2.1, 2.1, 2.1], "Si": [2.31, 2.31, 2.31]}, "bader_charge_e": -0.32, "largest_move_of_a_film_atom_Å": 0.1, "it_and_its_neighbours_Å": "B 0.00 0.00 -0.66; Co -1.82 1.05 -0.74; Co 0.00 -2.10 -0.74; Co 1.82 1.05 -0.74; Si -1.88 -1.08 -1.46; Si 0.00 2.17 -1.46; Si 1.88 -1.08 -1.46"}}, {"site_under_the_outermost_atoms_Å": 1.5, "the_guest_lies": "in the site", "formation_energy_eV": {"rev-vdW-DF2": 0.43, "RPBE": 0.58, "BEEF-vdW": 0.55, "r²SCAN+rVV10": 0.47, "range": "0.15 eV, 30% of their mean size", "signs": "agree"}, "energy_over_that_at_6.1_Å_eV": {"rev-vdW-DF2": 0.02, "RPBE": -0.05, "BEEF-vdW": -0.01, "r²SCAN+rVV10": -0.14, "range": "0.16 eV, of values near zero", "signs": "too near zero to tell"}, "in_rev-vdW-DF2": {"move_off_the_site_Å": 0.79, "height_over_the_clean_face's_outermost_atoms_Å": -0.67, "nearest_neighbours_Å": {"Co": [2.12, 2.12, 2.12], "Si": [2.23, 2.23, 2.23]}, "bader_charge_e": -0.4, "largest_move_of_a_film_atom_Å": 0.2, "it_and_its_neighbours_Å": "B 0.00 0.00 -0.67; Co 0.00 2.11 -0.80; Co 1.83 -1.06 -0.80; Co -1.83 -1.06 -0.80; Si 0.00 -2.16 -0.14; Si -1.87 1.08 -0.14; Si 1.87 1.08 -0.14"}}, {"site_under_the_outermost_atoms_Å": 4.5, "the_guest_lies": "in the site", "formation_energy_eV": {"rev-vdW-DF2": 0.36, "RPBE": 0.57, "BEEF-vdW": 0.5, "r²SCAN+rVV10": 0.56, "range": "0.21 eV, 42% of their mean size", "signs": "agree"}, "energy_over_that_at_6.1_Å_eV": {"rev-vdW-DF2": -0.05, "RPBE": -0.06, "BEEF-vdW": -0.06, "r²SCAN+rVV10": -0.05, "range": "0.01 eV, of values near zero", "signs": "agree"}, "in_rev-vdW-DF2": {"move_off_the_site_Å": 0.66, "height_over_the_clean_face's_outermost_atoms_Å": -4.4, "nearest_neighbours_Å": {"Co": [2.04, 2.12, 2.12, 2.14], "Si": [2.29, 2.32, 2.32]}, "bader_charge_e": -0.27, "largest_move_of_a_film_atom_Å": 0.55, "it_and_its_neighbours_Å": "B 0.00 0.00 -4.40; Co 0.00 1.95 -3.80; Co 1.58 -1.37 -4.05; Co -1.58 -1.37 -4.05; Co 0.00 -0.66 -6.44; Si 0.00 1.58 -6.06; Si 1.80 0.70 -3.12; Si -1.80 0.70 -3.12"}}, {"site_under_the_outermost_atoms_Å": 6.1, "the_guest_lies": "in the site", "formation_energy_eV": {"rev-vdW-DF2": 0.41, "RPBE": 0.63, "BEEF-vdW": 0.56, "r²SCAN+rVV10": 0.61, "range": "0.22 eV, 40% of their mean size", "signs": "agree"}, "in_rev-vdW-DF2": {"move_off_the_site_Å": 0.42, "height_over_the_clean_face's_outermost_atoms_Å": -6.38, "nearest_neighbours_Å": {"Co": [2.04, 2.12, 2.17, 2.17], "Si": [2.34, 2.34, 2.35]}, "bader_charge_e": -0.24, "largest_move_of_a_film_atom_Å": 0.67, "it_and_its_neighbours_Å": "B 0.00 0.00 -6.38; Co -1.71 0.98 -6.93; Co 0.55 -0.31 -4.36; Co 1.99 0.78 -6.75; Co 0.32 -2.12 -6.75; Si 0.25 1.95 -7.65; Si -1.57 -1.20 -7.65; Si -1.40 0.81 -4.69"}}], "doubts": ["Some of these results are doubtful; see the notes after them."], "notes_on_the_results": {"doubts": ["The state at 4.5 Å has a whole plane of the film shifted sideways by 0.3 Å, so its energy may depend on the slab's size.", "The state at 6.1 Å has a whole plane of the film shifted sideways by 0.3 Å, so its energy may depend on the slab's size."]}, "run_times": ["rev-vdW-DF2 single points on a crystal at several volumes in VASP, 2 runs (2 to 3 atoms): 390 to 395 s each on 16 vCPUs (AMD EPYC).", "RPBE single points on a crystal at several volumes in VASP, 2 runs (2 to 3 atoms): 23 to 37 s each on 16 vCPUs (AMD EPYC).", "BEEF-vdW single points on a crystal at several volumes in VASP, 2 runs (2 to 3 atoms): 395 to 445 s each on 16 vCPUs (AMD EPYC).", "r²SCAN+rVV10 single points on a crystal at several volumes in VASP, 2 runs (2 to 3 atoms): 148 to 367 s each on 16 vCPUs (AMD EPYC).", "a search with the learned potential PET-MAD, 7 runs (48 atoms): 49 to 130 s each on 16 vCPUs (AMD EPYC).", "rev-vdW-DF2 relaxation of a slab in VASP, with the learned potential PET-MAD choosing the steps, 7 runs (48 atoms): 300 to 856 s each on 16 vCPUs (AMD EPYC).", "rev-vdW-DF2 single point on a slab in VASP, with Bader's charges by critic2, 5 runs (48 atoms): 427 to 617 s each on 16 vCPUs (AMD EPYC).", "RPBE, BEEF-vdW and r²SCAN+rVV10 single points on a slab in VASP, 5 runs (48 atoms): 1,412 to 2,288 s each on 16 vCPUs (AMD EPYC).", "rev-vdW-DF2 test for spin in VASP, 5 runs (48 atoms): 543 to 823 s each on 16 vCPUs (AMD EPYC, Intel Xeon).", "rev-vdW-DF2 relaxation of a molecule, and its single points in four functionals, in VASP, 2 runs (2 to 4 atoms): 132 to 462 s each on 16 vCPUs (AMD EPYC)."]}